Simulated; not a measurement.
{"formula": "AgAlSe2", "space_group": "I-42d", "property": "the band gap in LAK, TASK, mTASK or HLE17, semilocal stand-ins for a hybrid", "method": {"name": "a meta-GGA made for gaps, starting from the crystal as relaxed in r²SCAN", "program": "VASP 6.6.1", "settings": {"functional": "LAK"}, "run_in": "LAK", "in_general": "Each meta-GGA is self-consistent on the ground state's structure and magnetic order, without spin–orbit coupling. In our tests against measured gaps, mean errors for s–p semiconductors and wide-gap insulators were: TASK +0.1 and −0.5 eV, mTASK +0.4 and +0.5, LAK −0.2 and −2.4, HLE17 −0.3 and −1.7, and r²SCAN −0.6 and −2.5. All were low for oxides with empty d shells, and TASK averaged −0.7 in oxides and fluorides. VASP gives the levels, and our own scripts find the band edges. Any check in GPAW calls Libxc through a wrapper of our own for LAK and HLE17, and makes some of its PAW files afresh."}, "structure": {"cell": {"a": 6, "c": 10.939}, "sites": [["Ag", "4a", 0, 0, 0], ["Al", "4b", 0, 0, 0.5], ["Se", "8d", 0.2876, 0.25, 0.125]], "relaxed_in": "r²SCAN", "starting_structure": "a measured one from the Crystallography Open Database"}, "values": {"band_gap_in_LAK_in_eV": 2.2, "excess_of_the_least_direct_gap_over_the_band_gap_in_LAK_in_eV": 0}, "notes_on_the_results": {"notes": ["Band gap in LAK, by VASP, on the structure that r²SCAN gave: 2.20 eV, direct, at Γ.", "Band gap in r²SCAN itself, by our DFT code in the ground state: 1.79 eV, direct, at Γ."]}, "run_times": {"this_calculation": ["VASP, LAK ground state and band-edge search (8 atoms, 75 k-points): 2.0 min on 16 vCPUs (AMD EPYC)."]}}